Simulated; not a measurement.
{"step": "Al(CH3CH(CH2)CH3)3* → Al(CH3CH(CH2)CH3)2* + CH3CH(CH2)CH3*", "abbreviations": {"CH3CH(CH2)CH3": "isobutyl, C4H9"}, "face": "θ-CuAl₂(101)", "about": "Part of a network of reactions for the thermal atomic layer deposition of CuAl2 on itself. The slab was cut from the crystal at rev-vdW-DF2's lattice (a = 6.044, c = 4.870 Å), and is 6.3 Å thick, with its lowest 42% of atoms held and Al and Cu outermost. In rev-vdW-DF2 its surface energy is 20% above that of the lowest face that was tried, (001), at chemical potentials midway between those of the film's equilibria with its two neighbouring solids. In rev-vdW-DF2's tests of this slab with Cl, CO and an adatom, a finer k-mesh than the energies' moved an energy of adsorption by up to 0.03 eV (2.5%), a wider cell (where the site was the same) by 0.01 eV (1.1%), and more held layers by 0.11 eV (10.4%), where the percentages are of those energies' mean size. By rev-vdW-DF2's static energies this ending would take up more Al even at the film's Al-poor limit, so a lone fragment here binds to a face that would probably be partly covered. The film is taken to be this form of the crystal, though it may grow in another, or be amorphous.", "method": "Plane-wave PAW DFT in our DFT code. rev-vdW-DF2 made the structures and vibrations, from starts that learned potentials proposed, and r²SCAN+rVV10, optB88-vdW and RPBE are single points on those structures. optB88-vdW is close kin to rev-vdW-DF2, so their agreement shows little, and RPBE has no dispersion, so it binds large fragments too weakly. A star marks what is adsorbed. Each fragment is alone in its cell on a clean face, where a film that grows is crowded and rough. Energies are electronic, with no zero-point energy unless they say so. The slab is Al64Cu32, with its lowest 40 atoms held, in a cell of 1.88 nm² by 25 Å, with a dipole correction. Its k-mesh is 2×2 shifted for structures and 2×2 shifted for energies, which are extrapolated from a Gaussian smearing of 0.2 eV. Each energy had a search for lower electronic states. rev-vdW-DF2's also tested for a magnet, and the other methods have spin only where it found one. Wavenumbers are with the slab held still, so by the reduced mass the stretch of a bond to one of its atoms is too low, by up to about half where that atom is much the lighter. Reactants and products are each at their lowest found, and apart, from runs that aren't among those timed here. For a metal complex that any cycle doses, a whole silane, H2, O2, O3 and N2O, that is only among the forms in which it lands from the gas. Free molecules and solids were relaxed in rev-vdW-DF2 too, in cells and meshes of their own, and each method has one cutoff for them and the slab. Atoms count as bonded within 1.22 times the sum of their covalent radii plus 0.1 Å, and hollows of different stacking aren't told apart.", "search": "The learned potential PET-MAD began 18 scans and 40 guesses with the bonds half made, and refined the lowest, which it also tried at 24 other places. Another learned potential climbed from 32 copies of the lowest tops. DFT tried 3 of the lowest paths, and a lower one may exist. Moves between sites and conformers are taken to be faster than the step. One calculator jumped between all these structures, which is the likely cause of any warning on its trajectory's energy.", "known_errors": ["Against 15 barriers of small molecules on Ru, Rh, Ir and NiAl, derived from measurements (three are those of functionals that match molecular beams, one of them RPBE), the mean absolute error was 0.41 eV (46% of the mean size) in rev-vdW-DF2, 0.50 (55%) in r²SCAN+rVV10, 0.35 (39%) in optB88-vdW and 0.16 (18%) in RPBE. On average rev-vdW-DF2 put the 7 from the gas 0.56 eV (77%) too low, the 5 splittings on the surface 0.29 eV (31%) too low and the 3 recombinations 0.28 eV (22%) too high. In rev-vdW-DF2, 29 differences between them of over 0.2 eV (0.87 on average) were 58% off, and 86% had the right sign. So rev-vdW-DF2 missed our pass mark (0.2 eV and 25%, with differences under 50% off and 85% right in sign). RPBE met it. Trends between faces are barely tested. No measured case had a halogen, a precursor or a large ligand, or was on Mo or a silicide.", "In all 26 whole reactions that were checked against tabulated enthalpies (of metal halides, carbonyls and RuO₄), all four methods put the way from the gaseous precursor to the film too far uphill, by a mean 1.6 to 1.9 eV a molecule (47% to 57% of the mean size). Their spread doesn't show this error, and how it's shared among the steps is unknown.", "A random 162 steps were searched again on PET-MAD alone, about three times as hard and from another seed. In rev-vdW-DF2 its top was over 0.1 eV lower (about 14% of a typical barrier) in 24, and that much higher in 11. Only 10 of the lower ones were converged saddles that lead to the products, and those were at most 0.5 eV lower.", "As a test of the program alone, VASP made r²SCAN+rVV10 single points on the same structures for 1099 steps of smaller fragments without spin. Its barriers differed from our DFT code's by a mean 0.004 eV (0.6% of their mean size), and by at most 0.03."], "outcome": "The top is a saddle that was converged on DFT's forces, with a negative curvature along its mode. DFT relaxations from its two sides gave the structures before and after it. Those could stop at 0.05 eV/Å, so either may be a shelf and no true minimum.", "top_above_the_reactants_eV": {"rev-vdW-DF2": 0.06, "r²SCAN+rVV10": -0.02, "optB88-vdW": 0.09, "RPBE": 0.21, "range": "0.23 eV, of values near zero (0.11 eV without RPBE)"}, "top_above_the_free_molecule_eV": {"rev-vdW-DF2": -1.07, "r²SCAN+rVV10": -1.17, "optB88-vdW": -1.22, "RPBE": 0.68, "range": "1.90 eV, 184% of their mean size (0.15 eV without RPBE)", "signs": "differ, but only by RPBE's"}, "reaction_energy_eV": {"rev-vdW-DF2": -0.6, "r²SCAN+rVV10": -0.83, "optB88-vdW": -0.55, "RPBE": -0.77, "range": "0.28 eV, 41% of their mean size (0.28 eV without RPBE)", "signs": "agree"}, "rates": {"about": "By transition-state theory, at kT/h over the highest in free energy of the top and the two sides, with no tunnelling, diffusion or count of equivalent paths. Where two fragments meet, a constant is per site, and is to be multiplied by both coverages. The adsorbate's atoms vibrate harmonically on a rigid slab, with imaginary modes and those under 50 cm⁻¹ raised to that, which understates the entropy of what is loosely bound.", "°C": [200, 300, 400], "forward": {"rev-vdW-DF2_zero_point_change_to_the_top_eV": 0.01, "rev-vdW-DF2_prefactor_over_the_top_at_300_°C_per_s": "6.7e+11", "log10_rate_constant_per_s": {"rev-vdW-DF2": [11.0, 11.2, 11.3], "r²SCAN+rVV10": [11.9, 11.9, 11.9], "optB88-vdW": [10.8, 10.9, 11.1], "RPBE": [9.5, 9.9, 10.2], "range": [2.4, 2.0, 1.7], "range_without_RPBE": [1.1, 1.0, 0.8]}}, "backward": {"rev-vdW-DF2_zero_point_change_to_the_top_eV": 0.0, "rev-vdW-DF2_prefactor_over_the_top_at_300_°C_per_s": "3.0e+11", "log10_rate_constant_per_s": {"rev-vdW-DF2": [4.5, 5.7, 6.5], "r²SCAN+rVV10": [2.9, 4.4, 5.4], "optB88-vdW": [4.7, 5.9, 6.7], "RPBE": [1.1, 2.9, 4.2], "range": [3.6, 3.0, 2.5], "range_without_RPBE": [1.8, 1.5, 1.3]}}, "from_the_gas": {"about": "Of an ideal gas that is trapped at every collision, and then either leaves or takes this step, on 15 sites a nm².", "collisions_per_site_and_s_at_10_Pa": [5700.0, 5200.0, 4800.0], "log10_chance_per_collision": {"rev-vdW-DF2": [0.0, 0.0, 0.0], "r²SCAN+rVV10": [0.0, 0.0, 0.0], "optB88-vdW": [0.0, 0.0, 0.0], "RPBE": [-13.9, -12.5, -11.5], "range": [13.9, 12.5, 11.5], "range_without_RPBE": [0.0, 0.0, 0.0]}}}, "in_rev-vdW-DF2": {"apart": {"Al(CH3CH(CH2)CH3)3*": "Al to 1 Al and 1 Cu", "Al(CH3CH(CH2)CH3)2*": "Al to 1 Al and 1 Cu", "CH3CH(CH2)CH3*": "C to 1 Al"}, "along_the_path": {"before": {"eV_against_the_top_on_the_structures_mesh": -0.05, "parting_Al1–C15_Å": 2.02, "bonded": "Al to 1 Al and 1 Cu"}, "top": {"eV_against_the_top_on_the_structures_mesh": 0.0, "parting_Al1–C15_Å": 2.1, "bonded": "Al to 1 Al and 1 Cu"}, "after": {"eV_against_the_top_on_the_structures_mesh": -0.53, "parting_Al1–C15_Å": 3.62, "bonded": "Al to 1 Al and 1 Cu; C to 1 Al"}}, "at_the_top": {"bonds_to_the_slab_Å": {"Al1–Cu(s)": [2.64], "Al1–Al(s)": [2.82]}, "own_bonds_Å": {"Al1–C2": 2.01, "C2–C5": 1.54, "C5–C7": 1.53, "C5–C11": 1.53, "Al1–C15": 2.1, "C15–C18": 1.54, "C18–C20": 1.53, "C18–C24": 1.53, "Al1–C28": 2.0, "C28–C31": 1.53, "C31–C33": 1.53, "C31–C37": 1.53}, "bader_charge_e": -0.2, "bader_charges_e": {"Al1": 2.14, "C2": -0.66, "C5": 0.08, "C7": 0.02, "C11": 0.02, "C15": -0.74, "C18": 0.07, "C20": 0.02, "C24": 0.02, "C28": -0.64, "C31": 0.08, "C33": 0.01, "C37": 0.02}, "work_function_eV": {"clean": 4.58, "with_it": 4.41}, "d_band_centre_of_the_bonded_atoms_when_clean_eV": -3.3, "largest_move_of_a_slab_atom_Å": 0.16, "wavenumbers_cm-1": "46i 28 36 40 49 54 68 68 73 79 86 98 116 146 163 173 187 230 241 243 246 252 262 282 287 330 347 360 379 396 407 414 421 519 541 576 608 639 673 802 805 808 889 891 897 927 927 930 938 942 943 974 993 1002 1029 1047 1053 1128 1139 1142 1150 1154 1156 1177 1182 1184 1268 1283 1290 1292 1300 1301 1340 1342 1344 1357 1358 1362 1369 1378 1382 1423 1426 1429 1432 1433 1437 1442 1445 1446 1448 1450 1455 2753 2802 2812 2841 2848 2876 2878 2891 2906 2907 2912 2914 2917 2927 2928 2972 2974 2978 2981 2981 2986 2986 2987 2990 2991 3019 3024", "structure_Å": "Al1 0.00 0.00 2.21; C2 -1.90 0.61 2.44; H3 -2.55 -0.11 1.91; H4 -2.01 1.57 1.88; C5 -2.45 0.83 3.87; H6 -2.12 -0.01 4.51; C7 -3.98 0.84 3.87; H8 -4.39 -0.10 3.46; H9 -4.36 1.67 3.25; H10 -4.38 0.97 4.89; C11 -1.91 2.12 4.49; H12 -2.21 2.99 3.87; H13 -0.81 2.12 4.56; H14 -2.32 2.28 5.50; C15 0.30 -2.03 2.66; H16 0.44 -1.69 3.72; H17 1.30 -2.45 2.44; C18 -0.73 -3.18 2.68; H19 -0.99 -3.45 1.63; C20 -2.03 -2.79 3.38; H21 -2.55 -1.96 2.88; H22 -2.73 -3.65 3.40; H23 -1.84 -2.49 4.42; C24 -0.13 -4.43 3.33; H25 0.79 -4.75 2.82; H26 0.12 -4.23 4.39; H27 -0.84 -5.27 3.31; C28 1.37 1.09 3.18; H29 1.23 0.82 4.25; H30 1.00 2.14 3.09; C31 2.86 1.07 2.86; H32 2.98 1.32 1.77; C33 3.48 -0.31 3.08; H34 4.57 -0.29 2.92; H35 3.06 -1.07 2.40; H36 3.31 -0.65 4.11; C37 3.64 2.14 3.62; H38 3.59 1.95 4.71; H39 4.70 2.16 3.33; H40 3.22 3.14 3.44; Cu(s) 0.43 0.65 -0.32; Al(s) 0.71 -1.75 0.11"}}, "notes": ["Al(CH3CH(CH2)CH3)3* is taken as it lands from the gas, with no full bond from its Al to the slab. A form with one may be much lower, and may be the one in which it lands on another face.", "Whatever has over nine atoms other than H is in a wider cell than the rest. Each energy is taken against its own cell's clean slab.", "In RPBE the reactant lies above the free molecule at this structure, so that method's rates here mean little."], "run_times": ["a search for a fragment's poses with the learned potential PET-MAD (136 atoms): 2,924 s on 16 vCPUs (AMD EPYC).", "a search for a step's saddles with the learned potential PET-MAD (136 atoms): 2,463 s on 16 vCPUs (Intel Xeon).", "rev-vdW-DF2 search for a saddle and its ends in our DFT code, with the learned potential PET-MAD choosing the steps, 2 runs (136 atoms): 543 to 1,078 s each on 16 vCPUs (AMD EPYC).", "rev-vdW-DF2 relaxation of a slab in our DFT code (96 atoms): 142 s on 16 vCPUs (Intel Xeon).", "rev-vdW-DF2 single point on a slab in our DFT code, with a search for lower electronic states, 3 runs (96 to 136 atoms): 40 to 271 s each on 16 vCPUs (Intel Xeon).", "r²SCAN+rVV10 single point on a slab in our DFT code, with a search for lower electronic states, 2 runs (96 to 136 atoms): 136 to 172 s each on 16 vCPUs (AMD EPYC, Intel Xeon).", "optB88-vdW single point on a slab in our DFT code, with a search for lower electronic states, 2 runs (96 to 136 atoms): 31 to 164 s each on 16 vCPUs (AMD EPYC, Intel Xeon).", "RPBE single point on a slab in our DFT code, with a search for lower electronic states, 2 runs (96 to 136 atoms): 27 to 44 s each on 16 vCPUs (AMD EPYC).", "searches for saddles and their ends with a learned potential, and not DFT (136 atoms): 16 s on one shared H100.", "rev-vdW-DF2 force constants of an adsorbate by finite differences in our DFT code, 7 runs (136 atoms): 689 to 2,016 s each on 16 vCPUs (AMD EPYC, Intel Xeon)."]}